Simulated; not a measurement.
{"series": "OH replaced by F, on Si₀.₅Ge₀.₅(100), with OH on each dimer's Si and H on its Ge, on alternate sides of the row", "what_changes": "the coverage", "about": "These values are gathered from the members' own records, and the series may have further members that aren't given here. A pair of members is compared in the methods that have both. The methods disagree on it if two put it in opposite orders, each by more than any stated margin, and it's otherwise too close to tell if one is within that margin. Signs are counted likewise. A percentage is null where the mean size is within the margin. Agreement between methods doesn't show that they're right.", "quantities": [{"quantity": "the mean energy of OH(surface) + HF(g) → F(surface) + H₂O(g), in eV", "methods_and_checks": ["r²SCAN+rVV10, on the lowest structures that a search on learned potentials and DFT's relaxations found. A mean or a change counts from the starting surface. RPBE, rev-vdW-DF2 and HSE06 are single points on the r²SCAN+rVV10 structures and lattice, and of those only rev-vdW-DF2 has dispersion. The cell keeps the untreated lattice, so a modified layer can be strained. Energies have no zero-point, thermal or spin–orbit terms, and none is a barrier. Against measurements, r²SCAN+rVV10 overbound atoms on metals by a mean 12% of their bonds (28% for halogens), where RPBE erred by 5%, and its shifts of levels were off by 38%. Both missed our marks. No binding energy was checked on a semiconductor."], "members": [{"member": "0.8 per nm², or 1/8 for each (1×1) cell of the unreconstructed face", "note": "The added atoms lie on the surface, and break none of its back bonds.", "r²SCAN+rVV10": -0.4, "RPBE": -0.44, "rev-vdW-DF2": -0.38, "HSE06": -0.41}, {"member": "1.6 per nm², or 1/4 for each (1×1) cell of the unreconstructed face", "note": "The added atoms lie on the surface, and break none of its back bonds.", "r²SCAN+rVV10": -0.41, "RPBE": -0.44, "rev-vdW-DF2": -0.39, "HSE06": -0.42}, {"member": "2.4 per nm², or 3/8 for each (1×1) cell of the unreconstructed face", "note": "The added atoms lie on the surface, and break none of its back bonds.", "r²SCAN+rVV10": -0.41, "RPBE": -0.45, "rev-vdW-DF2": -0.39, "HSE06": -0.41}, {"member": "3.3 per nm², or 1/2 for each (1×1) cell of the unreconstructed face", "note": "The added atoms lie on the surface, and break none of its back bonds.", "r²SCAN+rVV10": -0.4, "RPBE": -0.44, "rev-vdW-DF2": -0.38, "HSE06": -0.41}], "agreement": {"margin": 0.03, "all methods": {"on_each_member's_sign": {"agree": 4, "disagree": 0}, "on_each_pair's_order": {"agree": 0, "disagree": 0, "too_close_to_tell": 6}}, "RPBE against r²SCAN+rVV10": {"on_each_member's_sign": {"agree": 4, "disagree": 0}, "on_each_pair's_order": {"agree": 0, "disagree": 0, "too_close_to_tell": 6}, "mean_difference": -0.0375, "mean_absolute_difference_as_percent_of_the_mean_size": 9.3, "mean_absolute_difference_in_changes_between_members_as_percent_of_their_mean_size": null}, "rev-vdW-DF2 against r²SCAN+rVV10": {"on_each_member's_sign": {"agree": 4, "disagree": 0}, "on_each_pair's_order": {"agree": 0, "disagree": 0, "too_close_to_tell": 6}, "mean_difference": 0.02, "mean_absolute_difference_as_percent_of_the_mean_size": 4.9, "mean_absolute_difference_in_changes_between_members_as_percent_of_their_mean_size": null}, "HSE06 against r²SCAN+rVV10": {"on_each_member's_sign": {"agree": 4, "disagree": 0}, "on_each_pair's_order": {"agree": 0, "disagree": 0, "too_close_to_tell": 6}, "mean_difference": -0.0075, "mean_absolute_difference_as_percent_of_the_mean_size": 1.9, "mean_absolute_difference_in_changes_between_members_as_percent_of_their_mean_size": null}}}, {"quantity": "the rise of the vacuum level over the slab's inside, in eV", "methods_and_checks": ["r²SCAN+rVV10, on the lowest structures that a search on learned potentials and DFT's relaxations found. A mean or a change counts from the starting surface. RPBE, rev-vdW-DF2 and HSE06 are single points on the r²SCAN+rVV10 structures and lattice, and of those only rev-vdW-DF2 has dispersion. The cell keeps the untreated lattice, so a modified layer can be strained. Energies have no zero-point, thermal or spin–orbit terms, and none is a barrier. Against measurements, r²SCAN+rVV10 overbound atoms on metals by a mean 12% of their bonds (28% for halogens), where RPBE erred by 5%, and its shifts of levels were off by 38%. Both missed our marks. No binding energy was checked on a semiconductor."], "members": [{"member": "0.8 per nm², or 1/8 for each (1×1) cell of the unreconstructed face", "r²SCAN+rVV10": 0.22, "RPBE": 0.21, "rev-vdW-DF2": 0.21, "HSE06": 0.22}, {"member": "1.6 per nm², or 1/4 for each (1×1) cell of the unreconstructed face", "r²SCAN+rVV10": 0.48, "RPBE": 0.46, "rev-vdW-DF2": 0.46, "HSE06": 0.48}, {"member": "2.4 per nm², or 3/8 for each (1×1) cell of the unreconstructed face", "r²SCAN+rVV10": 0.7, "RPBE": 0.67, "rev-vdW-DF2": 0.67, "HSE06": 0.7}, {"member": "3.3 per nm², or 1/2 for each (1×1) cell of the unreconstructed face", "r²SCAN+rVV10": 1.02, "RPBE": 0.99, "rev-vdW-DF2": 0.99, "HSE06": 1.03}], "agreement": {"margin": 0.03, "all methods": {"on_each_member's_sign": {"agree": 4, "disagree": 0}, "on_each_pair's_order": {"agree": 6, "disagree": 0}}, "RPBE against r²SCAN+rVV10": {"on_each_member's_sign": {"agree": 4, "disagree": 0}, "on_each_pair's_order": {"agree": 6, "disagree": 0}, "mean_difference": -0.0225, "mean_absolute_difference_as_percent_of_the_mean_size": 3.7, "mean_absolute_difference_in_changes_between_members_as_percent_of_their_mean_size": 2.7}, "rev-vdW-DF2 against r²SCAN+rVV10": {"on_each_member's_sign": {"agree": 4, "disagree": 0}, "on_each_pair's_order": {"agree": 6, "disagree": 0}, "mean_difference": -0.0225, "mean_absolute_difference_as_percent_of_the_mean_size": 3.7, "mean_absolute_difference_in_changes_between_members_as_percent_of_their_mean_size": 2.7}, "HSE06 against r²SCAN+rVV10": {"on_each_member's_sign": {"agree": 4, "disagree": 0}, "on_each_pair's_order": {"agree": 6, "disagree": 0}, "mean_difference": 0.0025, "mean_absolute_difference_as_percent_of_the_mean_size": 0.4, "mean_absolute_difference_in_changes_between_members_as_percent_of_their_mean_size": 1.1}}}, {"quantity": "the energy to take off SiF(g), in eV", "methods_and_checks": ["r²SCAN+rVV10. Each value is one local removal from the lowest structure that a search found, with ligands from within 5 Å. What stays behind was only relaxed, so a value is an upper bound, and can jump by several eV between members with the atom that was within reach and how well its hole heals. All the methods share those structures, so their agreement doesn't make such a jump a trend in etching. None has been checked against a measurement. RPBE, rev-vdW-DF2 and HSE06 are single points on the r²SCAN+rVV10 structures and lattice, and of those only rev-vdW-DF2 has dispersion. The cell keeps the untreated lattice, so a modified layer can be strained. Energies have no zero-point, thermal or spin–orbit terms, and none is a barrier."], "members": [{"member": "0.8 per nm², or 1/8 for each (1×1) cell of the unreconstructed face", "note": "Bonds cut: 2 Ge–Si and 1 Si–Si. It had 1 of its 1 ligand already. For this product no atom was tried with its neighbours' ligands, which could cost less.", "r²SCAN+rVV10": 6.05, "RPBE": 4.98, "rev-vdW-DF2": 5.41, "HSE06": 5.92}, {"member": "1.6 per nm², or 1/4 for each (1×1) cell of the unreconstructed face", "note": "Bonds cut: 3 Ge–Si. It had 1 of its 1 ligand already. For this product no atom was tried with its neighbours' ligands, which could cost less.", "r²SCAN+rVV10": 5.73, "RPBE": 4.54, "rev-vdW-DF2": 5.04, "HSE06": 5.54}, {"member": "2.4 per nm², or 3/8 for each (1×1) cell of the unreconstructed face", "note": "Bonds cut: 3 Ge–Si. It had 1 of its 1 ligand already. For this product no atom was tried with its neighbours' ligands, which could cost less.", "r²SCAN+rVV10": 5.72, "RPBE": 4.56, "rev-vdW-DF2": 5.05, "HSE06": 5.53}, {"member": "3.3 per nm², or 1/2 for each (1×1) cell of the unreconstructed face", "note": "Bonds cut: 3 Ge–Si. It had 1 of its 1 ligand already. For this product no atom was tried with its neighbours' ligands, which could cost less.", "r²SCAN+rVV10": 5.71, "RPBE": 4.54, "rev-vdW-DF2": 5.03, "HSE06": 5.52}], "agreement": {"margin": 0.03, "all methods": {"on_each_member's_sign": {"agree": 4, "disagree": 0}, "on_each_pair's_order": {"agree": 3, "disagree": 0, "too_close_to_tell": 3}}, "RPBE against r²SCAN+rVV10": {"on_each_member's_sign": {"agree": 4, "disagree": 0}, "on_each_pair's_order": {"agree": 3, "disagree": 0, "too_close_to_tell": 3}, "mean_difference": -1.15, "mean_absolute_difference_as_percent_of_the_mean_size": 19.8, "mean_absolute_difference_in_changes_between_members_as_percent_of_their_mean_size": 35.9}, "rev-vdW-DF2 against r²SCAN+rVV10": {"on_each_member's_sign": {"agree": 4, "disagree": 0}, "on_each_pair's_order": {"agree": 3, "disagree": 0, "too_close_to_tell": 3}, "mean_difference": -0.67, "mean_absolute_difference_as_percent_of_the_mean_size": 11.5, "mean_absolute_difference_in_changes_between_members_as_percent_of_their_mean_size": 15.5}, "HSE06 against r²SCAN+rVV10": {"on_each_member's_sign": {"agree": 4, "disagree": 0}, "on_each_pair's_order": {"agree": 3, "disagree": 0, "too_close_to_tell": 3}, "mean_difference": -0.175, "mean_absolute_difference_as_percent_of_the_mean_size": 3.0, "mean_absolute_difference_in_changes_between_members_as_percent_of_their_mean_size": 17.5}}}]}